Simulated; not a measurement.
{"formula": "La5Fe2Au", "space_group": "I4/mcm", "property": "magnetic ground state among collinear orders", "method": {"name": "r²SCAN", "program": "dft", "known_error": "On metals of V to Ni other than oxides and halides in our tests, it told rightly whether a magnet has a net moment or is an antiferromagnet in 82 of 96, made strong magnets' net moments 14% too large on average, and gave moments to 13 of 22 that have no magnetic order. Its competing phases and elements may have used any of our builds. Put on one zero, their energies agreed within 0.13 meV per atom in nine of ten, but about one magnetic run in fifty ended in another state."}, "notes": ["The moments are spins alone, and a site's is that within a sphere whose radius is about 0.4 of its atom's shortest bond.", "A label such as La2 counts that element's sites, in the structure's order.", "The values with spin–orbit coupling rest on a further run, with no atom moved and the spins started along c. All the others leave it out.", "r²SCAN puts the magnetic metals Cr, Fe and Co too low in energy beside many of their compounds, so one that has been made can seem unstable, most of all where that element is among its competing phases.", "Plain r²SCAN's moments in the antiferromagnetic metals that we tested were about right where the measured ones are large, but 1 to 2 μB too high where those are about 2 μB or less. Plain r²SCAN also gives moments, small or large, to many metals that have no magnetic order."], "caution": "Some of these results are doubtful; see the notes after them.", "values": {"magnetic_order": "antiferromagnetic", "kind_of_order_is_decided_in_this_method": true, "net_moment_μB_per_formula_unit": 0.0, "site_moments_μB": {"La2": [0.07, -0.07], "Fe": [2.58, -2.58]}, "with_spin_orbit": {"sizes_of_spin_moments_μB": {"Fe": 2.57}}, "without_it_on_the_same_k_points": {"sizes_of_spin_moments_μB": {"Fe": 2.58}}, "list_of_orders": [{"order": "the ground state's order (spins opposed in none of the Fe–Fe pairs at 2.30 Å, all at 4.34 Å, none at 6.14 Å and all at 8.04 Å)", "energy_meV_per_magnetic_atom": -103}, {"order": "spins opposed in none of the Fe–Fe pairs at 2.30 Å, all at 4.34 Å, none at 6.14 Å and none at 8.04 Å", "energy_meV_per_magnetic_atom": -75}, {"order": "parallel spins", "energy_meV_per_magnetic_atom": 0}, {"order": "spins opposed in none of the Fe–Fe pairs at 2.30 Å, none at 4.34 Å, none at 6.14 Å and all at 8.04 Å", "energy_meV_per_magnetic_atom": 13.0}, {"order": "spins opposed in all of the Fe–Fe pairs at 2.30 Å, half at 4.34 Å, none at 6.14 Å and half at 8.04 Å", "energy_meV_per_magnetic_atom": 174}]}, "structure": {"cell": {"a": 7.552, "c": 15.754}, "sites": [["La", "4c", 0, 0, 0], ["La", "16l", 0.1744, 0.6744, 0.1424], ["Fe", "8h", 0.3921, 0.8921, 0], ["Au", "4a", 0, 0, 0.25]], "relaxed_in": "r²SCAN", "starting_structure": "a guess, made by putting other elements into a known structure and scaling its cell"}, "ground_state": {"method": "r²SCAN", "program": "dft", "energy_above_hull_meV_per_atom": 121}, "notes_on_the_results": {"notes": ["By their coarse meshes of k-points, the list's energies can be several meV off.", "Spins are parallel out to 2.30 Å, and opposed in all of the Fe–Fe pairs at 4.34 Å and in none at 6.14 Å. The spins form alternating (111) layers, 1.3 Å apart.", "This is the lowest state found from 22 collinear starts. The list's distances and energies, per Fe, are from rougher runs with fewer k-points, on one structure close to the final one. With the two compared states relaxed and with the full k-points, this state lies 102 meV per Fe below the state whose large Fe spins are parallel. The list leaves out further states, from +193 up."]}}